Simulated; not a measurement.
{"formula": "Bi2S6O21", "space_group": "P-1", "property": "point defect", "of": {"defect": "interstitial Li"}, "method": {"name": "r²SCAN supercell at one k-point, searched from several starting structures in PBEsol, corrected for its size, and set against HSE06's band edges, with the energies of the states that are stable or nearly so from a larger supercell of 232 atoms", "program": "VASP 6.6.1, with our DFT code for the band edges and the permittivity, and pydefect 0.10.1 for the correction", "known_error": "This sort of defect wasn't checked systematically, but donors' levels deeper than 0.1 eV were 0.4 eV from measured ones on average, and anion vacancies' 0.6 eV; formation energies were 0.5 eV off for Schottky and Frenkel pairs, nearly all in halides, and a like calculation of neutral oxygen vacancies was 0.8 eV off; those tests had no larger supercell."}, "notes": ["Charges from +1 to −1 were calculated, in a supercell of 116 atoms whose images lie 11.8 Å apart. There, at one mean-value k-point, away from Γ, VASP relaxed 67 defect structures with PBEsol, and then, with r²SCAN, the best at each charge that the defect held. A relaxation stops, often at its first step in the second functional, once it is predicted to gain under 4 meV more in the first or 8 meV in the second, and that gain is counted. One that runs out of steps may have up to 50 meV left. The size correction (after Kumagai and Oba) uses a static permittivity of 9.9 to 17.2 by axis.", "Only its likeliest places were calculated, so a lower one may have been missed. Only the nearest neighbours are listed, so longer bonds may be left out. In such a compound of Bi, HSE06's gap may be too wide as well as too narrow, and the levels' depths err with it. The edges' error also passes into the formation energies of charged states, and of those with a shallow or localised carrier.", "The remaining notes are on the crystal's structure and ground state.", "With spin–orbit coupling a gap in r²SCAN is usually too narrow, so it needn't be nearer the real one than the gap without."], "caution": "Some of these results are doubtful; see the notes after them.", "values": {"host_band_gap_eV": 5.95, "stable_charges": [1], "further_charges_may_be_stable": true, "transition_levels": [], "formation_energy_with_fermi_level_at_valence_band_top_eV": {"+1": -2.21}, "formation_energy_with_fermi_level_in_mid_gap_eV": 0.77, "growth_for_these_energies": {"favours_the_defect": "most", "chemical_potentials_from_elements_at_0_K_eV": {"Li": -4.1}, "in_equilibrium_with": ["elemental S", "solid Bi₂(SO₄)₃ from the Materials Project", "solid Li₂S₂O₇ from the Materials Project"]}}, "structure": {"cell": {"a": 6.623, "b": 10.239, "c": 11.66, "alpha": 90.78, "beta": 96.42, "gamma": 94.46}, "sites": [["Bi", "2i", 0.0821, 0.0927, 0.2639], ["Bi", "2i", 0.3326, 0.4138, 0.7196], ["S", "2i", 0.0812, 0.8112, 0.4512], ["S", "2i", 0.1413, 0.445, 0.2375], ["S", "2i", 0.172, 0.1672, 0.9297], ["S", "2i", 0.2023, 0.6686, 0.9063], ["S", "2i", 0.4268, 0.0694, 0.7733], ["S", "2i", 0.4586, 0.7022, 0.5398], ["O", "2i", 0.0028, 0.9106, 0.1304], ["O", "2i", 0.0054, 0.5087, 0.6904], ["O", "2i", 0.0236, 0.422, 0.1108], ["O", "2i", 0.0314, 0.8035, 0.569], ["O", "2i", 0.0747, 0.2476, 0.6344], ["O", "2i", 0.16, 0.9409, 0.42], ["O", "2i", 0.1761, 0.7761, 0.8259], ["O", "2i", 0.1834, 0.1666, 0.0529], ["O", "2i", 0.206, 0.2969, 0.8826], ["O", "2i", 0.2148, 0.3203, 0.2734], ["O", "2i", 0.2256, 0.703, 0.0254], ["O", "2i", 0.2433, 0.0081, 0.707], ["O", "2i", 0.2609, 0.7162, 0.442], ["O", "2i", 0.306, 0.5423, 0.2217], ["O", "2i", 0.3455, 0.5789, 0.8708], ["O", "2i", 0.3702, 0.0881, 0.9049], ["O", "2i", 0.3736, 0.6258, 0.6294], ["O", "2i", 0.4087, 0.0141, 0.2096], ["O", "2i", 0.4178, 0.3733, 0.5282], ["O", "2i", 0.4577, 0.1683, 0.426], ["O", "2i", 0.4846, 0.1992, 0.7338]], "relaxed_in": "r²SCAN", "starting_structure": "a calculated one from the Materials Project"}, "ground_state": {"method": "r²SCAN", "program": "our DFT code", "energy_above_hull_meV_per_atom": 0, "magnetic_order": "none"}, "notes_on_the_results": {"notes": ["Aligned by the mean electrostatic potential, HSE06's valence-band top lies 0.78 eV below r²SCAN's, and its conduction-band bottom 0.32 eV above r²SCAN's, whose gap is 4.86 eV with the supercell's settings. These values leave out spin–orbit coupling, which narrows the ground state's gap by 1.14 eV. Unless it is said below, a deep level stays put while those edges move, so its depth changes by that edge's shift.", "With r²SCAN, VASP also relaxed the states that are stable or nearly so in a larger supercell, of 232 atoms whose images lie 15.4 Å apart, and corrected them likewise. That changed their energies by +0.03 eV at +1, +0.02 eV at 0 and −0.09 eV at −1. The results include those changes, while the structures and any other state's energy are the first cell's. Counting from the valence-band top, the first cell alone gave (+1/−1) at 3.54 eV. Not all of that is settled.", "At a charge of +1, it has 4 O at 1.92 to 2.23 Å. At a charge of −1, it has 4 O at 1.96 to 2.22 Å, and 2 O atoms have moved 1.2 to 1.3 Å off their sites.", "From its element at 0 K, whatever else that would form, it costs 4.10 eV less.", "At a charge of −1 the defect has more electrons than its kind usually holds. The extra electrons may be trapped on the host's atoms beside it, and no run shows whether they would be lower if trapped far away.", "At a charge of −1, but for the move of the conduction-band bottom to HSE06's, electrons are bound hardly more deeply than in the perfect crystal, if at all, and may lie on the host. So that charge isn't counted. Whether a charge more negative than +1 is stable isn't known, since that turns on an energy that this method can't give.", "These numbers aren't settled, and are only for information. With the Fermi level at the valence-band top, the formation energy came out at 1.99 eV at a charge of 0 and 4.76 eV at −1. Counted from the valence-band top, the runs put the level (+1/−1) at 3.48 eV.", "O₂ is taken as no richer than at 1000 K and 1 bar, and all else is at 0 K. With the Fermi level less than 2.21 eV above the valence-band top its energy is below zero, so it would form until it had pushed the Fermi level back.", "The remaining notes are on the crystal's structure and ground state.", "The ground state's band edges weren't searched for again with spin–orbit coupling, so its gap with that may be too wide.", "Without spin–orbit coupling, a wide gap in r²SCAN of an oxide of Bi is typically within about 10% of the measured edge of absorption."]}, "run_times": {"this_property": ["Our DFT code, r²SCAN single point, 2 runs (58 atoms): 15 s (16 k-points) and 37 s (60 k-points) on 16 vCPUs (AMD EPYC).", "Our DFT code, HSE06 single point with band energies (58 atoms, 8 k-points, bands at 4 k-points): 5.1 min on 32 vCPUs (AMD EPYC).", "Our DFT code, r²SCAN single point with band energies (58 atoms, 30 k-points, bands at 4 k-points): 27 s on 16 vCPUs (AMD EPYC).", "Our DFT code, r²SCAN DFPT Γ-point phonons, permittivity and Born charges with their ground state (58 atoms, 16 k-points, further k-points of its own for the field's response): 5.3 min on 16 vCPUs (AMD EPYC).", "pydefect, finite-size charge corrections, 68 runs: 2 to 5 s each on 4 vCPUs, summing to 2.7 min.", "Its runs, timed or not, include those on the perfect crystal, and any on an element, but not those behind its hull of competing phases."]}}